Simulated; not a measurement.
{"material": "amorphous SiO₂/largely crystalline HfO₂ with an oxide layer of 75% Ta and 25% In", "family": "dipole layers between amorphous silica and largely crystalline hafnia", "design": {"dopant": "In", "codopant": "Ta", "share": 75}, "added_cations_1e14_per_cm2": {"In": 1.81, "Ta": 5.44}, "method": "Learned potentials made this structure. NEP89 quenched the two films, and PET-MAD relaxed them, and then, with every mass set to 25 u, melted the middle of the stack at 5000 K, held it at 3200 K for 4.5 ps, cooled it to 1400 K in 9 ps and then to 100 K, and relaxed it. r²SCAN at 500 eV (PAW, Γ point, dipole correction) then relaxed it for up to 12 steps, towards 0.12 eV/Å. Atoms tagged 0 stayed where the potentials put them, and those tagged 2 moved as one body. The undoped stacks' and crystalline oxides' values were calculated beforehand in the DFT code, with the same PAW files. A threshold shift is the vacuum step of a blank, which is the same stack with a layer of HfO₂, less this stack's.", "check_against_measurements": "This method missed its check: for six elements, differences between mean shifts were 0.32 V off, where 0.25 was allowed and predicting no change gives 0.44. That supports a large change's direction, and not its size. The other quantities are unchecked. No measured shift was compared for In.", "limits": "There is no silicon channel, gate metal or fixed charge, and the layer was put at the interface by hand. The potentials have no explicit long-range electrostatics. PET-MAD's energies favour large dipoles more than r²SCAN's do, so it probably exaggerates differences between layers. The slab's free faces can set its gap. The melt's height is fixed by an assumed volume for each oxide, which the added thickness mostly repeats.", "note": "This is one small glass. Its step scatters from glass to glass by 0.6 to 1.2 V, depending on the layer, so only the mean of many is a prediction. A state's shares are as the DFT code divides it among the atoms, and another division would give other shares.", "zero_of_the_shifts": "The blank only adds HfO₂ to HfO₂, which should shift nothing, yet its vacuum step lies 0.26 ± 0.05 V from that of the stack with no layer, for an unknown cause. So the zero of these shifts is unsure by about that much, and those from the blank were mostly more negative than the measured ones. This layer's mean shift is negative from the blank and positive from the stack with no layer, so the calculation doesn't show which way it moves a threshold.", "threshold_shift_of_all_cells_V": {"mean": -0.148, "standard_error": 0.063, "cells": 125, "mean_from_the_stack_with_no_layer": 0.108}, "r2SCAN": {"vacuum_step_hafnia_less_silica_eV": -1.06, "slab_gap_eV": 2.427, "highest_filled_state_shares": {"Si": 0.0, "O": 0.95, "Hf": 0.05, "In": 0.0, "Ta": 0.0}, "lowest_empty_state_shares": {"Si": 0.02, "O": 0.45, "Hf": 0.02, "In": 0.49, "Ta": 0.02}, "threshold_shift_V": -0.358, "largest_force_left_eV_per_angstrom": 0.119, "dopants": {"In": {"effective_coordination_number": 4.68, "oxygen_bond_angstrom": 2.12, "share_of_its_oxygens_on_Si": 0.5, "share_of_its_oxygens_on_Hf": 0.5}, "Ta": {"effective_coordination_number": 4.88, "oxygen_bond_angstrom": 1.934, "share_of_its_oxygens_on_Si": 0.22, "share_of_its_oxygens_on_Hf": 0.67}}, "Si_O_Si_bridges": 42, "oxygens_on_one_Si": 12, "O_O_bonds": 0}, "structure_from_the_learned_potentials": {"cell_angstrom": [10.5, 10.5, 30.0], "elements": "Si O O Si Si Si Si O O Si Si O Si O O O O O O Si O O Si O O O O Si O Si O Si O O O O O O Si O O O Si O Si O Si Si O Si O Si Si O O Si O O O O O O O Si O Si O O O O O O O O O Hf Hf Hf O O O Hf O Hf O Hf O Hf Hf Hf O O O Hf O O Hf Hf O O Hf Hf O O O Hf O O Hf O O Hf O O O O O Hf Hf O O Hf O O Hf O O Hf Hf O O O O O O O O O O O Hf O O O O O O O In Ta O O O O Ta O O O O Ta O Ta Ta Ta O O In O O O", "tags": "00011000001101010111011001100101111101110100111110001101111001001010101012121222221222212211211211212121112211121121212211221222211121121121112211111111111111111111111111", "positions_angstrom": [[0.76, 0.581, 6.125], [4.452, 4.374, 8.291], [8.65, 3.185, 7.014], [4.35, 3.609, 12.246], [9.71, 5.272, 10.579], [4.683, 7.5, 6.825], [5.706, 1.906, 6.218], [0.191, 9.733, 6.832], [2.17, 0.05, 5.473], [8.631, 1.666, 6.425], [6.048, 7.21, 10.723], [4.436, 7.412, 10.579], [9.533, 9.768, 7.974], [10.052, 8.337, 15.758], [4.379, 6.017, 6.212], [0.224, 4.983, 11.881], [1.183, 1.844, 7.051], [10.185, 0.62, 11.932], [10.039, 6.777, 10.008], [8.725, 0.406, 12.577], [5.341, 3.475, 5.953], [5.855, 10.215, 9.464], [7.008, 4.842, 12.202], [3.704, 10.429, 7.728], [3.813, 7.754, 8.181], [4.946, 10.322, 11.889], [1.887, 8.203, 9.997], [9.352, 4.511, 7.618], [2.787, 3.875, 6.314], [0.262, 5.524, 13.451], [4.206, 8.718, 5.834], [7.845, 1.664, 15.112], [10.222, 9.504, 9.449], [7.473, 4.728, 13.742], [5.527, 4.295, 16.136], [7.539, 0.483, 11.479], [7.197, 1.58, 5.675], [6.758, 8.546, 11.268], [3.214, 4.365, 9.371], [8.263, 4.927, 11.236], [8.646, 0.603, 7.668], [3.682, 4.068, 10.865], [1.56, 3.396, 7.262], [2.054, 3.38, 8.807], [3.159, 7.325, 9.573], [3.72, 4.419, 13.539], [0.284, 8.23, 10.334], [3.731, 0.831, 11.541], [6.12, 6.161, 11.95], [7.62, 7.162, 7.973], [9.89, 1.242, 5.432], [4.726, 0.668, 8.758], [6.292, 10.056, 11.025], [3.919, 2.087, 12.546], [8.622, 8.436, 7.97], [1.081, 0.554, 12.799], [6.918, 6.774, 9.416], [3.901, 1.32, 9.987], [5.958, 3.619, 12.034], [9.582, 4.357, 9.214], [0.354, 4.46, 6.983], [0.071, 8.385, 11.908], [4.675, 0.869, 5.498], [4.265, 4.461, 6.667], [0.953, 9.843, 13.896], [3.661, 10.243, 6.103], [2.562, 5.836, 9.433], [8.454, 5.859, 7.389], [1.492, 6.653, 13.676], [5.608, 1.663, 7.835], [8.583, 1.557, 13.694], [6.298, 7.531, 7.086], [2.161, 4.515, 20.392], [6.55, 1.566, 24.566], [6.474, 6.705, 15.356], [5.112, 1.564, 23.04], [7.913, 6.041, 18.895], [10.368, 5.06, 23.036], [6.225, 10.313, 22.753], [8.995, 5.058, 24.504], [3.699, 6.82, 22.56], [10.362, 1.564, 23.037], [9.676, 6.895, 19.019], [5.11, 8.566, 23.046], [3.697, 10.318, 22.557], [7.698, 10.313, 24.138], [8.957, 3.304, 22.552], [5.131, 6.908, 20.092], [7.7, 6.812, 24.138], [7.701, 3.309, 24.136], [3.984, 7.2, 16.267], [3.34, 6.297, 18.763], [3.739, 8.57, 24.518], [9.905, 8.484, 17.709], [7.698, 4.327, 19.803], [8.951, 6.814, 22.553], [4.486, 10.381, 20.003], [8.03, 9.798, 20.625], [1.298, 8.565, 24.565], [4.07, 3.565, 18.438], [2.448, 6.814, 24.142], [9.172, 3.211, 20.406], [6.234, 3.312, 22.745], [0.195, 1.56, 20.925], [7.077, 7.373, 20.136], [3.732, 3.454, 20.459], [0.984, 3.312, 22.745], [6.556, 5.06, 24.566], [3.004, 8.442, 17.776], [2.576, 9.373, 19.865], [1.253, 7.641, 18.169], [2.45, 3.312, 24.139], [2.868, 4.746, 16.091], [10.216, 4.912, 20.791], [0.977, 6.814, 22.752], [4.91, 8.646, 21.002], [0.975, 10.315, 22.751], [1.027, 5.838, 19.429], [2.446, 10.315, 24.142], [8.991, 8.564, 24.508], [4.703, 1.64, 20.884], [7.896, 1.12, 18.269], [3.741, 1.565, 24.514], [3.706, 3.311, 22.556], [5.167, 0.952, 16.364], [6.226, 6.815, 22.754], [1.304, 5.062, 24.565], [10.362, 8.565, 23.038], [5.117, 5.062, 23.041], [0.49, 10.413, 18.354], [8.484, 5.258, 16.917], [10.228, 9.167, 20.748], [8.947, 10.315, 22.551], [4.967, 5.01, 20.859], [8.326, 0.687, 16.314], [6.551, 8.563, 24.568], [3.942, 0.076, 17.967], [8.199, 1.31, 20.383], [1.298, 1.568, 24.566], [2.268, 1.469, 19.265], [10.047, 3.688, 16.707], [2.09, 9.751, 16.556], [3.744, 5.063, 24.51], [8.991, 1.559, 24.511], [2.29, 0.176, 11.767], [3.359, 1.771, 16.059], [9.528, 6.548, 13.697], [6.254, 1.609, 14.86], [3.216, 6.196, 14.584], [10.155, 8.419, 13.829], [4.956, 8.295, 18.449], [5.735, 9.526, 16.069], [0.926, 2.219, 16.514], [1.318, 1.964, 13.472], [2.101, 0.949, 17.404], [9.285, 2.656, 18.335], [8.678, 9.767, 18.745], [0.634, 4.748, 17.92], [6.175, 1.838, 17.732], [4.183, 5.058, 17.445], [8.254, 3.163, 15.677], [7.159, 4.936, 15.562], [6.062, 7.889, 16.823], [0.997, 10.484, 20.177], [5.882, 5.999, 18.096], [6.41, 10.307, 19.55], [2.244, 3.102, 14.788], [8.66, 9.492, 13.437], [7.795, 7.828, 17.44], [0.398, 4.412, 14.668]]}, "structure_after_r2SCAN": {"cell_angstrom": [10.5, 10.5, 30.0], "elements": "Si O O Si Si Si Si O O Si Si O Si O O O O O O Si O O Si O O O O Si O Si O Si O O O O O O Si O O O Si O Si O Si Si O Si O Si Si O O Si O O O O O O O Si O Si O O O O O O O O O Hf Hf Hf O O O Hf O Hf O Hf O Hf Hf Hf O O O Hf O O Hf Hf O O Hf Hf O O O Hf O O Hf O O Hf O O O O O Hf Hf O O Hf O O Hf O O Hf Hf O O O O O O O O O O O Hf O O O O O O O In Ta O O O O Ta O O O O Ta O Ta Ta Ta O O In O O O", "tags": "00011000001101010111011001100101111101110100111110001101111001001010101012121222221222212211211211212121112211121121212211221222211121121121112211111111111111111111111111", "positions_angstrom": [[0.76, 0.581, 6.125], [4.452, 4.374, 8.291], [8.65, 3.185, 7.014], [4.382, 3.683, 12.199], [9.696, 5.341, 10.526], [4.683, 7.5, 6.825], [5.706, 1.906, 6.218], [0.191, 9.733, 6.832], [2.17, 0.05, 5.473], [8.631, 1.666, 6.425], [6.027, 7.281, 10.71], [4.415, 7.49, 10.58], [9.533, 9.768, 7.974], [10.07, 8.505, 15.679], [4.379, 6.017, 6.212], [0.188, 5.092, 11.83], [1.183, 1.844, 7.051], [10.235, 0.715, 11.839], [10.035, 6.828, 9.925], [8.766, 0.552, 12.475], [5.341, 3.475, 5.953], [5.834, 10.194, 9.454], [6.999, 4.927, 12.123], [3.704, 10.429, 7.728], [3.813, 7.754, 8.181], [5.023, 10.429, 11.911], [1.882, 8.235, 9.982], [9.352, 4.511, 7.618], [2.787, 3.875, 6.314], [0.258, 5.685, 13.373], [4.206, 8.718, 5.834], [7.887, 1.915, 14.949], [10.223, 9.549, 9.435], [7.512, 4.839, 13.632], [5.543, 4.565, 15.969], [7.594, 0.554, 11.356], [7.197, 1.58, 5.675], [6.763, 8.596, 11.272], [3.203, 4.384, 9.349], [8.225, 5.047, 11.135], [8.646, 0.603, 7.668], [3.682, 4.083, 10.826], [1.56, 3.396, 7.262], [2.054, 3.38, 8.807], [3.147, 7.35, 9.568], [3.739, 4.558, 13.428], [0.279, 8.268, 10.295], [3.787, 0.909, 11.55], [6.07, 6.226, 11.929], [7.62, 7.162, 7.973], [9.89, 1.242, 5.432], [4.726, 0.668, 8.758], [6.33, 10.112, 11.004], [3.958, 2.17, 12.551], [8.622, 8.436, 7.97], [1.11, 0.668, 12.736], [6.896, 6.819, 9.413], [3.94, 1.363, 9.986], [5.982, 3.685, 11.946], [9.582, 4.357, 9.214], [0.354, 4.46, 6.983], [0.029, 8.44, 11.853], [4.675, 0.869, 5.498], [4.265, 4.461, 6.667], [0.957, 9.95, 13.818], [3.661, 10.243, 6.103], [2.556, 5.857, 9.427], [8.454, 5.859, 7.389], [1.504, 6.78, 13.556], [5.608, 1.663, 7.835], [8.621, 1.762, 13.528], [6.298, 7.531, 7.086], [2.213, 4.808, 20.188], [6.567, 1.862, 24.366], [6.558, 6.951, 15.178], [5.129, 1.86, 22.841], [7.928, 6.325, 18.727], [10.384, 5.356, 22.836], [6.241, 10.609, 22.554], [9.012, 5.354, 24.305], [3.715, 7.116, 22.361], [10.379, 1.86, 22.838], [9.687, 7.177, 18.879], [5.126, 8.862, 22.846], [3.713, 10.614, 22.358], [7.714, 10.609, 23.939], [8.973, 3.6, 22.353], [5.148, 7.215, 19.902], [7.717, 7.108, 23.939], [7.717, 3.605, 23.937], [4.026, 7.459, 16.064], [3.377, 6.6, 18.572], [3.755, 8.866, 24.318], [9.93, 8.766, 17.614], [7.715, 4.608, 19.621], [8.967, 7.11, 22.354], [4.506, 10.687, 19.8], [8.024, 10.108, 20.458], [1.315, 8.861, 24.366], [4.092, 3.831, 18.25], [2.464, 7.11, 23.943], [9.186, 3.5, 20.22], [6.25, 3.608, 22.545], [0.21, 1.847, 20.728], [7.089, 7.663, 19.951], [3.778, 3.75, 20.273], [1.0, 3.608, 22.546], [6.572, 5.356, 24.366], [3.035, 8.684, 17.595], [2.613, 9.632, 19.662], [1.28, 7.921, 18.036], [2.466, 3.608, 23.94], [2.88, 5.008, 15.939], [10.242, 5.187, 20.61], [0.993, 7.11, 22.553], [4.944, 8.958, 20.802], [0.991, 10.611, 22.552], [1.048, 6.127, 19.269], [2.462, 10.611, 23.942], [9.007, 8.86, 24.309], [4.757, 1.932, 20.694], [7.892, 1.403, 18.101], [3.757, 1.861, 24.315], [3.722, 3.607, 22.357], [5.194, 1.225, 16.156], [6.242, 7.111, 22.555], [1.32, 5.358, 24.366], [10.378, 8.861, 22.838], [5.133, 5.358, 22.842], [0.518, 10.709, 18.226], [8.513, 5.501, 16.792], [10.246, 9.44, 20.564], [8.963, 10.611, 22.352], [4.996, 5.309, 20.663], [8.34, 0.924, 16.154], [6.567, 8.859, 24.369], [3.987, 0.358, 17.766], [8.191, 1.616, 20.225], [1.314, 1.864, 24.367], [2.345, 1.708, 19.149], [10.081, 3.942, 16.578], [2.091, 10.012, 16.425], [3.761, 5.359, 24.311], [9.007, 1.855, 24.312], [2.357, 0.242, 11.772], [3.382, 2.012, 15.886], [9.518, 6.682, 13.68], [6.298, 1.89, 14.67], [3.289, 6.398, 14.4], [10.13, 8.569, 13.768], [4.996, 8.59, 18.251], [5.77, 9.796, 15.869], [0.974, 2.483, 16.408], [1.324, 2.086, 13.395], [2.14, 1.201, 17.277], [9.3, 2.913, 18.182], [8.698, 10.07, 18.597], [0.648, 5.043, 17.765], [6.191, 2.13, 17.514], [4.204, 5.329, 17.268], [8.306, 3.394, 15.548], [7.2, 5.176, 15.43], [6.095, 8.158, 16.622], [1.04, 10.753, 20.041], [5.907, 6.293, 17.905], [6.432, 10.62, 19.344], [2.244, 3.307, 14.662], [8.659, 9.671, 13.378], [7.816, 8.122, 17.278], [0.404, 4.564, 14.57]]}, "run_times": ["melt and quench of 2 cells with the learned potential PET-MAD, 64 runs (170 atoms): 2,376 to 5,275 s each on 4 vCPUs (AMD EPYC, Intel Xeon).", "r²SCAN relaxation, 128 runs (170 atoms): 103 to 959 s each on 16 vCPUs (AMD EPYC, Intel Xeon).", "HSE06 single point, 4 runs (170 atoms): 453 to 756 s each on 16 vCPUs (AMD EPYC, Intel Xeon)."]}